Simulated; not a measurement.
{"material": "amorphous Si₅₆Al₃₀P₁₄ oxide", "nominal_atomic_percent": {"Al": 10.27, "O": 65.75, "P": 4.79, "Si": 19.18}, "how_its_cells_were_made": "The learned potential PET-MAD-S 1.6 cooled 6 melts of about 100 atoms (starting temperature 3900 to 4400 K) at 86 to 97 K/ps, with its pressure corrected to DFT's, to 45% of their starting temperature, and then to 300 K in a few ps. VASP, in r²SCAN+rVV10 without spin, then relaxed each glass's atoms and volume at 0 K. Springs kept the hot anions from pairing. So fast a quench leaves more disorder than a real glass has, and the composition may really crystallise or unmix.", "cell": "Number 4 of 6. One cell's values scatter about the glass's.", "atoms_in_the_cell": {"Al": 10, "O": 65, "P": 4, "Si": 20}, "structure": {"method": "A learned potential's quench, last relaxed in r²SCAN+rVV10 by our DFT code.", "cubic_cell_side_angstrom": 11.266, "positions_angstrom": {"Al": [[1.24, 3.51, 4.44], [4.47, 8.19, 5.99], [7.63, 1.88, 2.49], [3.1, 1.26, 4.01], [7.68, 1.23, 8.58], [3.25, 6.1, 1.25], [7.85, 3.69, 6.86], [6.81, 5.65, 10.73], [3.96, 3.67, 5.96], [9.09, 9.88, 5.05]], "O": [[6.06, 0.11, 5.35], [9.03, 1.25, 7.51], [4.49, 6.04, 2.57], [8.04, 0.75, 10.17], [0.76, 3.17, 0.73], [3.29, 11.05, 3.21], [3.27, 7.38, 6.95], [5.77, 7.06, 5.53], [1.0, 4.58, 2.95], [6.47, 5.23, 1.19], [5.41, 9.39, 0.49], [2.34, 0.93, 10.15], [10.96, 6.96, 3.26], [4.37, 2.09, 5.11], [3.82, 8.86, 4.57], [4.57, 4.07, 7.59], [3.19, 5.17, 9.39], [3.01, 1.47, 7.63], [7.31, 5.16, 6.02], [7.54, 3.02, 8.65], [7.86, 9.95, 6.31], [11.21, 0.9, 2.93], [10.0, 3.43, 10.23], [3.29, 8.8, 1.98], [10.5, 10.24, 7.53], [5.43, 9.45, 6.81], [6.18, 1.88, 3.37], [6.41, 7.57, 2.09], [8.04, 9.09, 0.91], [1.94, 0.98, 5.24], [10.35, 8.75, 5.04], [5.02, 4.71, 5.05], [3.05, 9.71, 10.76], [1.35, 9.11, 3.7], [1.33, 5.64, 7.64], [5.58, 4.82, 9.79], [4.07, 2.83, 9.66], [0.74, 10.15, 9.63], [1.86, 10.41, 7.21], [0.64, 5.21, 10.2], [9.33, 4.27, 7.64], [8.04, 2.6, 0.95], [3.08, 4.34, 1.13], [6.75, 7.36, 10.69], [6.49, 0.18, 7.83], [8.22, 9.91, 3.56], [1.6, 6.59, 1.49], [8.27, 5.23, 9.99], [10.06, 0.26, 5.31], [8.01, 0.29, 1.57], [10.54, 5.27, 1.12], [2.34, 3.95, 5.61], [8.85, 1.91, 3.68], [2.27, 2.56, 3.07], [1.1, 7.09, 5.44], [1.6, 3.22, 8.9], [3.93, 7.21, 0.1], [6.9, 2.53, 5.96], [1.21, 11.0, 0.87], [11.03, 2.75, 4.81], [10.2, 10.05, 1.83], [0.85, 8.11, 7.88], [0.39, 1.28, 7.27], [6.76, 5.69, 3.64], [10.22, 1.0, 0.43]], "P": [[6.18, 5.67, 5.15], [5.98, 6.11, 2.33], [6.47, 10.52, 6.6], [4.4, 4.25, 9.09]], "Si": [[6.64, 8.37, 0.62], [10.29, 0.49, 6.99], [11.06, 0.12, 1.51], [8.87, 4.02, 9.17], [11.04, 4.25, 11.19], [1.89, 3.59, 1.84], [0.67, 9.68, 8.08], [5.99, 1.71, 4.95], [3.89, 8.77, 0.5], [1.84, 0.71, 6.78], [0.33, 5.97, 2.18], [2.94, 9.48, 3.41], [1.83, 10.74, 10.67], [10.3, 1.51, 4.14], [2.71, 2.06, 9.11], [1.61, 4.84, 8.98], [1.7, 7.07, 6.95], [8.62, 1.25, 0.28], [0.33, 8.03, 4.36], [8.6, 10.06, 2.04]]}}, "density": {"method": "The volume that VASP's r²SCAN+rVV10 gave after the learned potential's quench.", "known_error": "It was 4% from the measured density (root mean square) in 45 oxide glasses and dense films.", "g_per_cm3": 2.32}, "thermal_conductivity": {"method": "Calculated by the harmonic theory of Allen and Feldman, in r²SCAN+rVV10 without spin, by our plane-wave PAW DFT code. That relaxed the cell's atoms again at its volume, to 0.003 eV/Å, and found its force constants by perturbation theory, at 500 eV and Γ. They were interpolated to 4×4×4 wavevectors, with the long-ranged forces of the Born charges. A mode's diffusivity sums its couplings to the others by the heat flux, and we gave that sum's delta function a Gaussian's standard deviation of 1.5 meV, which is four spacings of the lower half of the modes. The modes have Bose–Einstein statistics, and the structure is frozen at every temperature. Anharmonicity, the long free paths of sound waves, any electrons' heat and a film's interfaces are left out.", "known_error": "It usually reads low, and it failed its check on films. For about 55 bulk oxide glasses at room temperature, it gave a median 0.8 of the measured value, and 0.65 to 1.1 for eight in ten. About a quarter of those were measured as diffusivities, which we multiplied by our own heat capacities. For 19 oxide and nitride films the median was 0.8 too, but that range was 0.5 to 1.6, and it predicted the changes between one laboratory's films no better than assuming none. In–Zn and In–Ga–Zn oxides read 0.45 to 0.75, and no oxide of Hf or Zr could be checked. Other temperatures are nearly unchecked, and the cold values can be much lower still, as Si₃N₄'s was at 100 K.", "at_300_k_w_per_m_k": 0.813, "along_x_y_and_z_at_300_k_w_per_m_k": [0.705, 0.788, 0.944], "by_temperature_w_per_m_k": {"100 K": 0.399, "150 K": 0.557, "200 K": 0.668, "250 K": 0.751, "300 K": 0.813, "400 K": 0.898, "500 K": 0.951, "600 K": 0.986}}, "dielectric_response": {"method": "Perturbation theory in r²SCAN+rVV10 by our DFT code, on a shifted 2×2×2 mesh, with the ions' part from the harmonic modes at Γ. One soft mode can dominate that part in a cell.", "known_error": "These weren't themselves checked against measurements. In 356 oxide cells both constants were a median 2% above those of a method in VASP, whose static constant erred by about 25% against measured oxides. That one was 1.6 to 1.8 times too high for five of nine films with much La or Zr, and only 0.4 to 0.6 of the four highest measured constants, those of Nb₂O₅, SrTa₂O₆, LaLuO₃ and a bismuth borate.", "electronic_dielectric_constant": 2.2, "static_dielectric_constant": 4.22, "mean_born_charges_e": {"Al": 2.7, "O": -1.58, "P": 3.48, "Si": 3.09}}, "run_times": ["r²SCAN+rVV10 relaxation, perturbation theory with a field and Allen–Feldman sums in our DFT code (99 atoms): 397 s on 16 vCPUs (AMD EPYC)."]}